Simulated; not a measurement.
{"formula": "CrSb2", "space_group": "Pnnm", "property": "relaxed structure and ground state", "method": {"name": "r²SCAN", "program": "ABINIT 10.8.3", "in_general": "The crystal is relaxed with density functional theory in ABINIT, a plane-wave PAW code, using r²SCAN, a meta-GGA functional, with spin. DFT starts from a learned potential's guess (PET-MAD or PET-OMat) where that lies near the starting structure, and from the starting structure too where the guess goes far. A few collinear magnetic orders are tried wherever a moment survives, and the relaxation keeps the starting symmetry unless such an order lowers it. All this is at 0 K, for perfectly ordered crystals, without zero-point energy, spin–orbit coupling, a Hubbard U or long-range dispersion forces. ABINIT's PAW files are the JTH set, which was made with PBE.", "caveats": ["In our tests r²SCAN made most magnetic metals' net moments too large, a few by over half. A weak moment can be several times too large, and even a large one may not be real.", "r²SCAN puts the magnetic metals Cr, Fe and Co too low in energy beside many of their compounds, so one that has been made can seem unstable, most of all where that element is among its competing phases. In our tests, the formation energies of CoSb, Co₂P, Zr₂Co, HfCo₂, FeGe, FeSi and Cr₃Si lay about 0.1 to 0.2 eV per atom above measured ones, but those of Pt's alloys with Cr or Fe (CrPt₃, FePt, FePt₃ and Fe₃Pt) lay about as far below."]}, "notes": ["r²SCAN puts the magnetic metals Cr, Fe and Co too low in energy beside many of their compounds, so one that has been made can seem unstable, most of all where that element is among its competing phases. In our tests, the formation energies of CoSb, Co₂P, Zr₂Co, HfCo₂, FeGe, FeSi and Cr₃Si lay about 0.1 to 0.2 eV per atom above measured ones, but those of Pt's alloys with Cr or Fe (CrPt₃, FePt, FePt₃ and Fe₃Pt) lay about as far below.", "In our tests r²SCAN made most magnetic metals' net moments too large, a few by over half. A weak moment can be several times too large, and even a large one may not be real."], "structure": {"cell": {"a": 6.084, "b": 6.957, "c": 3.329}, "sites": [["Cr", "2a", 0, 0, 0], ["Sb", "4g", 0.1767, 0.3649, 0]], "relaxed_in": "r²SCAN", "starting_structure": "a measured one from the Crystallography Open Database", "before_relaxation": {"space_group": "Pnnm", "cell": {"a": 6.027, "b": 6.874, "c": 3.272}, "sites": [["Cr", "2a", 0, 0, 0], ["Sb", "4g", 0.1764, 0.3638, 0]]}}, "values": {"volume_Å3_per_atom": 23.49, "density_g_per_cm3": 6.96, "formation_energy_eV_per_atom": -0.088, "band_gap_eV": 0.0, "magnetic_order": "antiferromagnetic", "net_spin_moment_μB_per_formula_unit": 0.0, "largest_atomic_spin_moment_μB": 3.1}, "measured": ["Measured at an unlisted temperature: a = 6.027 Å, b = 6.874 Å and c = 3.272 Å (Acta Chemica Scandinavica A 33, 469, 1979; COD 9012573). The relaxed volume is 3.9% larger. In the measured cell, the relaxed fractional coordinates put every atom within 0.01 Å of its measured place."], "notes_on_the_results": {"notes": ["Relaxed CrSb₂: space group Pnnm, 6 atoms in the primitive cell, 23.49 Å³ per atom, 6.96 g/cm³", "Neighbours: Cr has 6 Sb (4 at 2.74 and 2 at 2.76 Å) and 2 Cr at 3.33 Å. Sb has 3 Cr (2 at 2.74 and 1 at 2.76 Å) and 1 Sb at 2.86 Å.", "Formation energy: −0.088 eV per atom, from antiferromagnetic bcc Cr (space group Im-3m) and rhombohedral Sb (space group R-3m).", "Magnetism: antiferromagnetic, with no net moment. Spins are opposed in all of the Cr–Cr pairs at 3.33 Å. The spins form alternating (011) layers, 3.0 Å apart. The moments within atomic spheres, whose radii are about 0.4 of each atom's shortest bond and so grow with it, are Cr ±3.10, Sb ±0.07 μB.", "This is the lowest state found from 13 collinear starts. On the structure relaxed from parallel spins, rougher runs with fewer k-points give the states these energies in meV per Cr, by the share of Cr–Cr pairs that are opposed: all at 3.44 Å, half at 6.04 Å, half at 6.91 Å and 2/3 at 6.95 Å, −42; this order (all at 3.44 Å, none at 6.04 Å, half at 6.91 Å and all at 6.95 Å), −39; all at 3.44 Å, half at 6.04 Å, half at 6.91 Å and half at 6.95 Å, −38; all at 3.44 Å, all at 6.04 Å, half at 6.91 Å and 1/3 at 6.95 Å, −37; parallel, 0. With each relaxed and with the full k-points, this state lies 67 meV per Cr below parallel spins. The order that is lowest in the list ends 31 meV per Cr above this one. The list leaves out further states, from −34 up.", "This order strains the crystal by up to 0.3% and shifts atoms by up to 0.02 Å, which is averaged out in the structure above.", "Band gap (r²SCAN): none, as the valence and conduction bands overlap, by at least 0.35 eV. The density of states at the Fermi level, averaged over about 0.1 eV, is 0.24 per eV per atom."]}, "run_times": {"this_calculation": ["ABINIT, r²SCAN single point, 24 runs (spin-polarised): from 3.5 min (6 atoms, 168 k-points, light settings) to 3.5 h (24 atoms, 96 k-points) on 16 vCPUs, summing to 14 h.", "The learned potential PET-OMat, finite-difference Hessian to precondition DFT's relaxation, 7 runs: from 7 s (12 atoms) to 9 s (24 atoms) on 4 vCPUs, summing to 57 s.", "ABINIT, r²SCAN relaxation, 6 runs (spin-polarised): from 34 min (6 atoms, 144 k-points, 5 steps) to 2.9 h (12 atoms, 72 k-points, 8 steps) on 16 vCPUs, summing to 12 h.", "ABINIT, r²SCAN relaxation, unfinished (24 atoms, 48 k-points, spin-polarised): 8.0 h on 16 vCPUs (AMD EPYC).", "ABINIT, r²SCAN single point with band energies (12 atoms, 192 k-points, bands at 197 k-points, spin-polarised): 80 min on 16 vCPUs (Intel Xeon).", "Together these used 569 vCPU-hours."]}}